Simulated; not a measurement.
{"material": "P-6m2 WC(10-10) on I4/mmm WSi₂(001)", "family": "joints between two conductors", "design": {"substrate": "WSi2", "film": "WC", "fit": 1}, "method": "One abrupt interface between two stoichiometric slabs in vacuum, at 0 K, with the film strained to the substrate. Indices are on the axes of each space group's standard setting. Each crystal was relaxed beforehand in r²SCAN+rVV10 in VASP. The learned potential PET-MAD ranked its faces and endings, and with D3 chose the arrangement, and but for magnetic metals and some other magnets set the film's thinning and inner displacements and each slab's far face, which DFT holds as they are. r²SCAN+rVV10 in our DFT code (PAW, 480 eV, dipole correction) relaxed up to 6 Å on each side of the interface, and the same atoms of each slab alone, for up to three pairs of endings. The values are those of the pair with the highest work of separation less the cost of its two cuts, which is the potential's less what the bare slabs gain in DFT.", "check_against_measurements": {"summary": "The works were compared with published values for 30 pairs. The 6 pairs of solid elements, whose values rest on estimated surface energies, were 0.27 J/m² off (root mean square), but the 24 of a metal on a carbide, nitride or boride, mostly measured as liquid drops and then raised by 28% (the median by which the solid metals' calculated surface energies exceed their liquids' measured surface tensions), were 1.3 J/m² too high on average, and their differences hardly beat predicting none (1.15 against 1.26 J/m²). The work functions of 41 faces, nearly all of elements, were 0.31 eV off, and 0.11 eV too low on average. Works between other compounds, and the distance, are unchecked. About a fifth of the library was added after this comparison: most of its magnets, ordered alloys and semimetals, every crystal of over 24 atoms, and those with Pr, Nd or a noble gas.", "properties": {"work of separation": {"bar": "missed, with an error in a change of 1.18 J/m², against a bar of 0.45 and 1.44 for predicting no change", "least_change_taken_as_resolved": "1.45 J/m²"}, "contact potential": {"bar": "missed, with an error in a change of 0.41 eV, against a bar of 0.30 and 0.82 for predicting no change", "least_change_taken_as_resolved": "0.45 eV"}}}, "warnings": ["Nothing tests whether the two crystals would react, or whether this interface could be grown. Other faces, endings or oxygen contents can give very different values."], "substrate": {"formula": "WSi2", "space_group": "I4/mmm", "lattice_lengths_A": [3.204, 3.204, 7.795], "face": "(001)", "cells_in_the_ending": 1, "outer_planes_before_relaxing": "Si, W at 1.3 Å, Si at 2.6 Å", "bare_work_function_eV": 4.63}, "film": {"formula": "WC", "space_group": "P-6m2", "lattice_lengths_A": [2.905, 2.905, 2.833], "face": "(10-10)", "cells_in_the_ending": 1, "outer_planes_before_relaxing": "C, W at 0.8 Å, C at 2.5 Å", "note": "The lattice lengths are the unstrained crystal's, and the bare levels the strained film's.", "bare_work_function_eV": 5.46}, "fit": "5 cells of WC(10-10) on 4 of WSi₂(001), with [2-423] along [100], in 41.1 Å² and 86 atoms; the film is strained by +1.1% and −1.4% in the plane and +0.1% along its normal", "values": {"work_of_separation_J_per_m2": 3.63, "shortest_distance_across_A": 1.83, "contact_potential_eV": 0.84}, "standard_errors": {}, "definitions": {"work_of_separation_J_per_m2": "The energy to part the interface into two relaxed slabs, with the film still strained.", "shortest_distance_across_A": "The shortest distance between an atom of the substrate and one of the film.", "contact_potential_eV": "The film's work function less the substrate's, on the bare faces that join."}, "search": ["the learned potential PET-MAD, with D3's dispersion, relaxed 32 placings, and has a work of separation of 3.10 J/m² for this one", "WSi₂ ends, before relaxing and in one cell of its face, in Si, W at 1.3 Å, Si at 2.6 Å", "WC ends, before relaxing and in one cell of its face, in C, W at 0.8 Å, C at 2.5 Å"], "other_endings": [], "bonding": "shortest distance across 1.83 Å (C–Si, the film's atom first); contacts within 1.17 times their covalent radii and 0.7 Å of both atoms' shortest: C–Si 12.2 per nm² at 1.83–2.03 Å, W–Si 7.3 per nm² at 2.48–2.72 Å", "structure": {"cell_A": [[6.407, 0.0, 0.0], [0.0, 6.407, 0.0], [0.0, 0.0, 35.84]], "symbols": "Si W Si Si W Si Si W Si Si W Si Si W Si Si W Si Si W Si Si W Si Si W Si Si W Si Si W Si Si W Si W C W C W C W C W C W C W C W C W C W C W C W C W C W C W C W C W C W C W C W C W C W C W C W C W C", "substrate_atoms": 36, "positions_from_the_learned_potential_A": [[1.61, 1.6, 6.57], [0.0, 6.41, 7.85], [1.61, 1.6, 9.1], [0.0, 6.41, 10.4], [1.6, 1.6, 11.69], [0.0, 6.4, 12.99], [1.6, 1.6, 14.31], [6.4, 6.4, 15.55], [1.6, 1.6, 16.95], [1.61, 4.8, 6.57], [0.0, 3.2, 7.85], [1.61, 4.8, 9.1], [0.0, 3.2, 10.4], [1.6, 4.81, 11.69], [0.0, 3.2, 12.99], [1.6, 4.8, 14.27], [0.0, 3.2, 15.55], [1.6, 4.8, 16.76], [4.81, 1.6, 6.57], [3.21, 6.41, 7.85], [4.81, 1.6, 9.1], [3.2, 6.41, 10.4], [4.81, 1.6, 11.69], [3.2, 0.0, 12.99], [4.81, 1.6, 14.27], [3.2, 0.01, 15.56], [4.81, 1.6, 16.78], [4.81, 4.8, 6.57], [3.21, 3.2, 7.85], [4.81, 4.8, 9.1], [3.2, 3.2, 10.4], [4.81, 4.81, 11.69], [3.21, 3.21, 12.99], [4.81, 4.81, 14.32], [3.21, 3.21, 15.55], [4.81, 4.8, 16.96], [3.52, 4.17, 29.27], [1.6, 4.81, 28.54], [2.24, 3.53, 26.83], [2.88, 5.45, 25.97], [3.52, 4.17, 24.3], [1.6, 4.81, 23.46], [2.24, 3.52, 21.78], [2.89, 5.44, 20.95], [3.52, 4.14, 19.27], [1.6, 4.81, 18.56], [0.96, 2.88, 29.27], [5.44, 3.52, 28.54], [6.08, 2.24, 26.83], [0.32, 4.17, 25.97], [0.96, 2.89, 24.3], [5.44, 3.53, 23.46], [6.08, 2.24, 21.78], [0.31, 4.17, 20.95], [0.94, 2.89, 19.27], [5.46, 3.57, 18.44], [4.8, 1.6, 29.27], [2.88, 2.24, 28.54], [3.52, 0.96, 26.83], [4.16, 2.88, 25.97], [4.8, 1.6, 24.3], [2.88, 2.24, 23.46], [3.52, 0.96, 21.78], [4.16, 2.88, 20.94], [4.81, 1.6, 19.25], [2.84, 2.27, 18.44], [2.24, 0.32, 29.27], [0.31, 0.96, 28.54], [0.96, 6.09, 26.83], [1.6, 1.6, 25.97], [2.24, 0.32, 24.3], [0.32, 0.96, 23.46], [0.96, 6.09, 21.78], [1.6, 1.6, 20.94], [2.27, 0.32, 19.27], [0.37, 0.94, 18.44], [6.08, 5.45, 29.27], [4.16, 6.09, 28.54], [4.8, 4.81, 26.83], [5.44, 0.32, 25.97], [6.08, 5.45, 24.3], [4.16, 6.09, 23.46], [4.8, 4.81, 21.78], [5.45, 0.33, 20.94], [6.09, 5.47, 19.27], [4.15, 6.04, 18.44]], "relaxed_positions_A": [[1.61, 1.6, 6.57], [0.0, 6.41, 7.85], [1.61, 1.6, 9.1], [0.0, 6.41, 10.4], [1.6, 1.6, 11.69], [-0.0, 6.41, 13.01], [1.6, 1.6, 14.33], [6.4, 6.4, 15.57], [1.6, 1.6, 17.02], [1.61, 4.8, 6.57], [0.0, 3.2, 7.85], [1.61, 4.8, 9.1], [0.0, 3.2, 10.4], [1.6, 4.81, 11.69], [-0.0, 3.2, 13.01], [1.6, 4.81, 14.28], [0.01, 3.19, 15.57], [1.6, 4.81, 16.78], [4.81, 1.6, 6.57], [3.21, 6.41, 7.85], [4.81, 1.6, 9.1], [3.2, 6.41, 10.4], [4.81, 1.6, 11.69], [3.2, 0.0, 13.01], [4.81, 1.6, 14.29], [3.2, 0.02, 15.57], [4.81, 1.6, 16.81], [4.81, 4.8, 6.57], [3.21, 3.2, 7.85], [4.81, 4.8, 9.1], [3.2, 3.2, 10.4], [4.81, 4.81, 11.69], [3.21, 3.2, 13.01], [4.81, 4.81, 14.33], [3.22, 3.21, 15.57], [4.81, 4.81, 17.03], [3.52, 4.16, 29.32], [1.6, 4.8, 28.58], [2.24, 3.53, 26.88], [2.88, 5.45, 26.02], [3.52, 4.17, 24.35], [1.6, 4.81, 23.51], [2.24, 3.52, 21.84], [2.89, 5.44, 21.0], [3.51, 4.13, 19.33], [1.6, 4.81, 18.6], [0.96, 2.88, 29.32], [5.44, 3.52, 28.58], [6.08, 2.24, 26.88], [0.32, 4.16, 26.02], [0.96, 2.88, 24.35], [5.45, 3.52, 23.51], [6.08, 2.24, 21.83], [0.31, 4.17, 21.0], [0.93, 2.89, 19.33], [5.43, 3.58, 18.51], [4.8, 1.6, 29.32], [2.88, 2.24, 28.58], [3.52, 0.96, 26.88], [4.16, 2.88, 26.02], [4.8, 1.6, 24.35], [2.88, 2.24, 23.51], [3.52, 0.96, 21.83], [4.16, 2.89, 20.99], [4.8, 1.6, 19.28], [2.83, 2.24, 18.51], [2.24, 0.32, 29.32], [0.32, 0.96, 28.58], [0.96, 6.09, 26.88], [1.6, 1.6, 26.02], [2.24, 0.32, 24.35], [0.32, 0.96, 23.51], [0.96, 6.09, 21.84], [1.6, 1.6, 20.99], [2.28, 0.32, 19.33], [0.37, 0.97, 18.51], [6.08, 5.45, 29.32], [4.16, 6.09, 28.58], [4.8, 4.81, 26.88], [5.44, 0.32, 26.02], [6.08, 5.45, 24.35], [4.16, 6.09, 23.51], [4.8, 4.81, 21.83], [5.45, 0.32, 20.99], [6.1, 5.48, 19.33], [4.18, 6.03, 18.51]], "largest_force_eV_per_A": 0.013}, "run_times": ["structure search with the learned potential PET-MAD and D3 (86 atoms): 106 s on 16 vCPUs (AMD EPYC).", "r²SCAN+rVV10 relaxation of a slab in our DFT code, 3 runs (36 to 86 atoms): 56 to 133 s each on 16 vCPUs (AMD EPYC).", "r²SCAN+rVV10 single point of a slab in our DFT code, 3 runs (36 to 86 atoms): 32 to 180 s each on 16 vCPUs (AMD EPYC, Intel Xeon)."]}